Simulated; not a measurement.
{"formula": "Sr3Ce2ThAs6", "space_group": "C2/m", "property": "relaxed structure and formation energy", "method": {"name": "r²SCAN+rVV10", "program": "our DFT code", "known_error": "On compounds with a large volume per atom in our tests, it missed measured formation enthalpies by 0.06 eV per atom and volumes by 1.7% on average. Its competing phases and elements may have used any of our builds. Put on one zero, their energies agreed within 0.13 meV per atom in nine of ten, but about one magnetic run in fifty ended in another state."}, "notes": ["A learned potential took the relaxation's first steps, and DFT finished it. No distortion of lower symmetry was looked for, except any that an order of spins or orbitals brings, so the crystal may be unstable against one.", "The values with spin–orbit coupling rest on a further run, with no atom moved. All the others leave it out. In our tests on ThN and ThTe, the coupling raised the formation energy by 0.01 eV per atom in our DFT code, but by 0.06 and 0.03 in VASP.", "The hull is built from a list of measured and predicted phases of these elements, in the same method. Most of those were relaxed by a learned potential and then loosely by DFT, which in a few left the potential's cell as it was.", "In our tests the cohesive energies of Th to Cm missed by up to 1 eV per atom.", "A label such as Sr1 counts that element's sites, in the structure's order.", "Our list of phases has no other structure of this formula, so none was compared.", "r²SCAN leaves the 4f electron of trivalent Ce at the Fermi level, which can make an insulator a metal. A partly filled 4f shell has several states in r²SCAN, and a calculation can end in one that is up to 0.1 eV per atom above the lowest.", "Thorium has no stable isotope, so this crystal is radioactive."], "caution": "Some of these results are doubtful; see the notes after them.", "values": {"formation_energy_eV_per_atom": -1.547, "energy_above_hull_meV_per_atom": 1, "cohesive_energy_eV_per_atom": 4.82, "band_gap_eV": 0.7, "gap_is_direct": false, "least_direct_gap_eV": 0.73, "density_g_per_cm3": 5.91, "volume_Å3_per_atom": 28.68, "magnetic_order": "none", "formation_energy_with_spin_orbit_eV_per_atom": -1.553, "band_gap_with_spin_orbit_eV": 0.62, "least_direct_gap_with_spin_orbit_eV": 0.63, "dimensions_of_bonding": 3, "is_polar": false, "nearest_neighbours_Å": {"Ce–As": 2.94, "Th–As": 2.98, "Sr–As": 3.15}, "neighbours": {"Sr1": "6 As (2 at 3.15 and 4 at 3.19 Å) [SrAs₆ octahedron, angles 85 to 95°]", "Sr2": "6 As (2 at 3.16, 2 at 3.18 and 2 at 3.19 Å) [SrAs₆ octahedron, angles 85 to 95°]", "Ce": "6 As at 2.94 Å [CeAs₆ octahedron, angles 86 to 94°]", "Th": "6 As at 2.98 Å [ThAs₆ octahedron, angles 86 to 94°]", "As1": "2 Ce at 2.94 Å, 1 Th at 2.98 Å and 3 Sr (1 at 3.15 and 2 at 3.18 Å)", "As2": "2 Ce at 2.94 Å, 1 Th at 2.98 Å and 3 Sr (1 at 3.16 and 2 at 3.19 Å)"}, "lowest_mixture_of_other_formulas": [{"formula": "SrCeAs2", "space_group": "R-3m", "share_of_atoms": 0.667, "formation_energy_eV_per_atom": -1.516, "structure_is_from": "Alexandria"}, {"formula": "SrThAs2", "space_group": "R-3m", "share_of_atoms": 0.333, "formation_energy_eV_per_atom": -1.611, "structure_is_from": "Alexandria"}], "energy_above_that_mixture_meV_per_atom": 1}, "structure": {"cell": {"a": 7.479, "b": 12.955, "c": 7.53, "beta": 109.34}, "sites": [["Sr", "2a", 0, 0, 0], ["Sr", "4g", 0, 0.3337, 0], ["Ce", "4h", 0, 0.1668, 0.5], ["Th", "2d", 0, 0.5, 0.5], ["As", "4i", 0.2372, 0, 0.7231], ["As", "8j", 0.2429, 0.3314, 0.7229]], "relaxed_in": "r²SCAN+rVV10", "before_relaxation": {"source": "a calculated one from the Alexandria database", "space_group": "C2/m", "cell": {"a": 7.531, "b": 13.041, "c": 7.575, "beta": 109.35}, "sites": [["Sr", "2a", 0, 0, 0], ["Sr", "4g", 0, 0.3337, 0], ["Ce", "4h", 0, 0.1667, 0.5], ["Th", "2d", 0, 0.5, 0.5], ["As", "4i", 0.2373, 0, 0.7219], ["As", "8j", 0.2423, 0.3317, 0.7218]]}}, "notes_on_the_results": {"notes": ["Through its 6 As, each Sr shares edges with 6 Sr, 4 Ce and 2 Th, and corners with 4 Ce and 2 Th. Through its 6 As, Ce shares edges with 6 Sr, 3 Ce and 3 Th, and corners with 6 Sr. Through its 6 As, Th shares edges with 6 Sr and 6 Ce, and corners with 6 Sr.", "The formation energy is relative to fcc Sr (ferromagnetic in r²SCAN+rVV10, unlike the real metal; the moments lower that metal by about 8 meV per Sr atom), fcc Ce, fcc Th and grey As.", "No moments survive from a start with parallel spins.", "The band gap is indirect, from Γ to the zone-boundary point k = (0, 1, 0.5). The least direct gap lies at Γ. Here k is in the reciprocal axes of the conventional cell.", "At its size, the gap in r²SCAN+rVV10 is typically 20 to 40% too narrow, by our tests, and can be under half the real one.", "Its Ce comes out tetravalent, with no moment, which is doubtful in a compound without N, O, F or Cl: in our tests Ce was trivalent in all 30 such compounds that had a gap and a measured structure, though most of their formulas ask for that. So the real crystal, if it exists, may have moments on Ce, and then a narrower gap or none, whatever the method's usual error."]}, "run_times": {"relaxation_and_ground_state": ["The learned potential PET-MAD, first guess at the structure, which DFT may not use (12 atoms): 9 s on 4 vCPUs (AMD EPYC).", "Our DFT code, r²SCAN+rVV10 single point, 2 runs (12 atoms): 22 s (36 k-points) and 23 s (3×3×3 k-mesh, spin-polarised) on 4 vCPUs (Intel Xeon).", "Our DFT code, r²SCAN+rVV10 single point, 2 runs (12 atoms): 5 s (5×5×5 k-mesh) and 24 s (192 k-points) on 16 vCPUs.", "Our DFT code, r²SCAN+rVV10 relaxation (12 atoms, 63 k-points, 4 steps): 14 s on 16 vCPUs (Intel Xeon).", "Our DFT code, r²SCAN+rVV10 single point with band energies, 2 runs (12 atoms, 80 k-points): 12 s (bands at 137 k-points) and 15 s (bands at 45 k-points) on 16 vCPUs.", "Our DFT code, r²SCAN+rVV10+SOC single point with band energies (12 atoms, 36 k-points, bands at 12 k-points): 18 s on 16 vCPUs (Intel Xeon).", "Together these used 27 vCPU-minutes."]}}